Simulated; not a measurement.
{"formula": "Sr3Pt4Al4", "space_group": "I-43m", "property": "surface energy and work function", "of": {"face": "(1 1 0)", "terminations": ["2 Sr, with Pt at 0.68 Å beneath it as cut", "Pt, with Al at 0.68 Å beneath it as cut"]}, "method": {"name": "r²SCAN on a slab", "program": "dft", "known_error": "In our r²SCAN tests, work functions were 0.2 eV too low on average and up to 0.7 (37 faces of 16 crystals), and five elements' mean surface energies within 21% of measurement; compounds' are untested."}, "notes": ["The surface stress is rough: in our test on one face of a metal, it went from 0.8 to 1.9 N/m with the mesh and the thickness.", "The cut breaks 22.9 Sr–Pt (3.22 to 3.76 Å), 9.2 Sr–Al (3.25 Å), 4.6 Pt–Al (2.50 Å) and 4.6 Sr–Sr (3.93 Å) bonds per nm², for the two new faces together.", "The slab's two sides differ, so its energy and stress are their means, and any pair of numbers is in the order of the terminations.", "The slab is bare and stoichiometric. A learned potential (PET-OMat) chose its cut and starting positions, from which r²SCAN relaxed it, with its middle held. A reconstruction may have been missed, and no other thickness was tried.", "The values leave out spin–orbit coupling."], "structure": {"cell": {"a": 7.854}, "sites": [["Sr", "6b", 0, 0.5, 0.5], ["Pt", "8c", 0.1884, 0.1884, 0.1884], ["Al", "8c", 0.3724, 0.3724, 0.3724]], "relaxed_in": "r²SCAN", "starting_structure": "a calculated one from the Alexandria database", "slab": {"atoms": 22, "thickness_A": 11.1, "surface_cell": {"a": 6.8, "b": 6.8, "gamma": 109.5}}}, "values": {"mean_surface_energy_J_per_m2": 1.14, "work_function_eV": [2.67, 4.16], "mean_tensile_surface_stress_averaged_over_directions_N_per_m": 0.5, "outer_atoms_move_out_from_slab_middle_A": [{"Sr": -0.24}, {"Pt": -0.22}]}, "ground_state": {"method": "r²SCAN", "program": "dft", "energy_above_hull_meV_per_atom": 21, "magnetic_order": "none"}, "notes_on_the_results": {"notes": ["Another cut of this face gives 1.03 J/m²."]}, "run_times": {"this_property": ["The learned potential PET-OMat, first guess at the structure, which DFT may not use (11 atoms): 9 s on 4 vCPUs (Intel Xeon).", "The learned potential PET-OMat, screening and relaxations of candidate slabs, 3 runs (at most 112 atoms): from 2.0 min (1 face) to 4.0 min (8 faces) on 16 vCPUs (AMD EPYC), summing to 8.2 min.", "r²SCAN relaxation in a fixed cell, 5 runs (cell with vacuum): from 19 s (33 atoms, 25 k-points, 4 steps) to 69 s (44 atoms, 24 k-points, 5 steps) on 16 vCPUs, summing to 3.9 min.", "r²SCAN single point, 7 runs: from 22 s (22 atoms, 64 k-points, cell with vacuum) to 78 s (22 atoms, 420 k-points) on 16 vCPUs, summing to 6.2 min.", "r²SCAN single point, 2 runs (11 atoms): 2.5 min (768 k-points) and 4.0 min (833 k-points) on 4 vCPUs (Intel Xeon).", "Together these used 5.3 vCPU-hours.", "These runs were for 5 cuts of its faces together."]}}